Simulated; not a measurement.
{"formula": "Cu7Al", "space_group": "Fm-3m", "property": "phonon-limited electrical resistivity", "method": {"name": "Harmonic phonons and their coupling to the electrons by linear response in r²SCAN, without spin–orbit coupling, and then the Boltzmann equation, whose result our own script scales to the converged plasma energy", "program": "dft", "known_error": "In our tests it gave 0.35 to 1.6 times the measured resistivities of 37 compounds, and typically 0.85 times."}, "notes": ["The mesh of phonons stands for a supercell 13 Å wide. The electrons' smearing of 0.4 eV, with which the phonons were calculated, can hide a weak charge-density wave. For the sums over the Fermi surface, the phonons and their coupling were interpolated onto a much denser mesh.", "The wire is a square one along an edge of the cubic cell, whose walls scatter every electron diffusely. Wires in other directions may differ: in our two tests on cubic metals, they gave up to 7% more in NiAl, and about twice as much in ReO₃.", "In our tests on 20 superconductors, λ in r²SCAN was typically 1.5 times the value inferred from experiment."], "caution": "Some of these results are doubtful; see the notes after them.", "values": {"resistivity_300K_microohm_cm": 3.5, "resistivity_rise_300K_percent_per_K": 0.37, "resistivity_77K_microohm_cm": 0.52, "resistivity_of_8nm_wire_along_best_of_three_axes_300K_microohm_cm": 13, "current_weighted_mean_free_path_300K_nm": 24, "drude_lifetime_300K_fs": 22, "electronic_thermal_conductivity_by_wiedemann_franz_300K_W_per_m_K": 210, "plasma_energy_eV": 7.9, "root_mean_square_fermi_speed_1e6_m_per_s": 1.01, "states_of_both_spins_at_fermi_level_per_eV_per_atom": 0.27, "electron_phonon_coupling_lambda": 0.18, "transport_electron_phonon_coupling": 0.2, "phonon_energy_below_which_half_of_the_transport_coupling_lies_meV": 18, "phonon_energy_below_which_half_of_the_resistivity_at_77K_lies_meV": 16}, "structure": {"cell": {"a": 7.222}, "sites": [["Cu", "4a", 0, 0, 0], ["Cu", "24d", 0, 0.25, 0.25], ["Al", "4b", 0.5, 0.5, 0.5]], "relaxed_in": "r²SCAN", "starting_structure": "a calculated one from the Alexandria database"}, "ground_state": {"method": "r²SCAN", "program": "dft", "energy_above_hull_meV_per_atom": 9, "magnetic_order": "none"}, "notes_on_the_results": {"notes": ["In μΩ cm, the resistivity is 1207 times the transport coupling, λ_tr, over the square of the plasma energy in eV, times 0.95 for how fully 300 K excites the phonons, and times 0.98 for the rest: the current favours the states that scatter least, and the bands change within kT of the Fermi level. The rise with temperature and the value at 77 K are by Ziman's formula, which at 77 K lay 10 to 80% above the full Boltzmann equation in our tests.", "The mean free path isn't scaled to the converged plasma energy, and its convergence with the mesh for the Fermi surface wasn't checked. With an eighth of the points on the mesh for the Fermi surface, the resistivity comes out 3% lower, and the wire's differs by 8%. The full mesh's density of states is within 3% of the converged one. The phonons' own mesh wasn't refined. At q = (0.5, 0.5, 0.5) in the reciprocal axes of the cell that is given, where a distortion would double the primitive cell, the phonons are merely interpolated, so an instability there could be missed."]}, "run_times": {"this_property": ["r²SCAN single point, 2 runs (8 atoms): 4 s (5×5×5 k-mesh) and 8 s (1,024 k-points) on 4 vCPUs (Intel Xeon).", "r²SCAN relaxation (8 atoms, 432 k-points, 2 steps): 9 s on 4 vCPUs (Intel Xeon Platinum 8488C).", "r²SCAN DFPT electron–phonon coupling with its ground state, Boltzmann resistivity and Eliashberg equations (8 atoms, 432 k-points, 16-point q-mesh, 8,192-point fine k- and q-mesh): 52 min on 60 vCPUs (Intel Xeon).", "Together these used 52 vCPU-hours."]}}